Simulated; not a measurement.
{"formula": "Y2CuZn", "space_group": "P4/mmm", "property": "plasma frequency and Fermi velocity", "method": {"name": "r²SCAN", "program": "The DFT code and BoltzTraP2 26.3.1", "known_error": "In our tests on 28 metals, its plasma frequencies missed the measured ones by 13% in the median and were mostly too high, most of all in the magnets Fe and FeSn, at 1.7 and 2.6 times the measured."}, "notes": ["BoltzTraP2 interpolated the bands from 1421 irreducible k-points. The sums over the Fermi surface are at 300 K, without spin–orbit coupling. The plasma frequency is Drude's, unscreened. All electrons are taken to have one mean free path λ, which isn't calculated. Correlations that make electrons heavier are left out."], "caution": "The crystal's structure or ground state is in some doubt; see the notes after the results.", "structure": {"cell": {"a": 4.964, "c": 3.524}, "sites": [["Y", "2e", 0, 0.5, 0.5], ["Cu", "1a", 0, 0, 0], ["Zn", "1c", 0.5, 0.5, 0]], "relaxed_in": "r²SCAN", "starting_structure": "a calculated one from the Alexandria database"}, "values": {"plasma_frequency_eV": 4.13, "rms_fermi_velocity_1e5_m_per_s": 4.83, "resistivity_times_mean_free_path_1e-16_ohm_m2": 14.5, "lowest_plasma_frequency_eV": 3.94, "highest_plasma_frequency_eV": 4.47, "resistivity_times_mean_free_path_along_best_axis_1e-16_ohm_m2": 12.1, "resistivity_times_mean_free_path_along_worst_axis_1e-16_ohm_m2": 16.1}, "ground_state": {"method": "r²SCAN", "program": "dft", "energy_above_hull_meV_per_atom": 20, "magnetic_order": "none"}, "notes_on_the_results": {"notes": ["The plasma frequency is 3.94 eV in the ab plane and 4.47 along c, with a root mean square of 4.13. On their own k-mesh, these sums have 0.61 states per eV and atom at the Fermi level.", "The resistivity times λ is 16.1 × 10⁻¹⁶ Ω m² in the ab plane and 12.1 along c, with a harmonic mean of 14.5.", "The remaining notes are on the crystal's structure and ground state.", "Another structure of this formula, one built by analogy with a form of Tb₂CuZn, in space group P4/mmm too but with its atoms arranged differently, lies 6 meV per atom below the crystal."]}, "run_times": {"this_property": ["r²SCAN single point with band energies, 6 runs (4 atoms, 504 k-points): from 12 s (bands at 96 k-points) to 20 s (bands at 320 k-points) on 4 vCPUs (Intel Xeon), summing to 1.7 min.", "r²SCAN single point with band energies (4 atoms, 504 k-points, bands at 1,421 k-points): 6 s on 16 vCPUs (AMD EPYC).", "BoltzTraP2, band interpolation and Boltzmann transport, 4 runs (4 atoms, 4 bands): from 6 s (96 irreducible k-points) to 16 s (1,421 irreducible k-points) on 4 vCPUs (AMD EPYC), summing to 35 s.", "Together these used 11 vCPU-minutes."]}}